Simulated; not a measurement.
{"formula": "KMo3Te3", "space_group": "P6_3/m", "property": "surface energy and work function", "of": {"face": "(1 1 -2 0)", "termination": "Te, with Te at 1.14 Å and Mo at 1.71 Å beneath it as cut"}, "method": {"name": "r²SCAN+rVV10 on a slab", "program": "dft", "known_error": "In our r²SCAN tests, work functions were 0.2 eV too low on average and up to 0.7 (37 faces of 16 crystals), and five elements' mean surface energies within 21% of measurement; compounds' are untested."}, "notes": ["The surface stress is rough: in our test on one face of a metal, it went from 0.8 to 1.9 N/m with the mesh and the thickness.", "The cut isn't flat, but goes round some atoms.", "The cut breaks 15.7 K–Te (3.59 to 3.69 Å) bonds per nm², for the two new faces together.", "The slab is bare and stoichiometric. A learned potential (PET-OMat) chose its cut and starting positions, from which r²SCAN+rVV10 relaxed it. A reconstruction may have been missed, and no other thickness was tried.", "The values leave out spin–orbit coupling."], "caution": "Some of these results are doubtful; see the notes after them.", "structure": {"cell": {"a": 9.637, "c": 4.589}, "sites": [["K", "2c", "1/3", "2/3", 0.25], ["Mo", "6h", 0.031, 0.1711, 0.25], ["Te", "6h", 0.3659, 0.3009, 0.25]], "relaxed_in": "r²SCAN+rVV10", "starting_structure": "a calculated one from the Materials Project", "slab": {"atoms": 42, "thickness_A": 14.5, "surface_cell": {"a": 4.59, "b": 16.69, "gamma": 90.0}}}, "values": {"surface_energy_J_per_m2": 0.34, "work_function_eV": 3.92, "tensile_surface_stress_averaged_over_directions_N_per_m": 0.1, "outer_atoms_move_out_from_slab_middle_A": {"Te": -0.04}}, "ground_state": {"method": "r²SCAN+rVV10", "program": "dft", "energy_above_hull_meV_per_atom": 0, "magnetic_order": "none"}, "notes_on_the_results": {"notes": ["The atoms of so soft a crystal can stay where the learned potential left them, with forces under the limit, so the outer atoms' moves are unsure.", "The remaining notes are on the crystal's structure and ground state.", "The ground state's bands, in r²SCAN+rVV10, touch or overlap only slightly, and that functional can close a real gap."]}, "run_times": {"this_property": ["The learned potential PET-OMat, first guess at the structure, which DFT may not use (14 atoms): 12 s on 4 vCPUs (Intel Xeon).", "The learned potential PET-OMat, screening and relaxations of candidate slabs, 3 runs (at most 128 atoms): from 76 s (1 face) to 4.7 min (14 faces) on 16 vCPUs (AMD EPYC), summing to 7.4 min.", "r²SCAN+rVV10 relaxation in a fixed cell, 3 runs (cell with vacuum): from 28 s (28 atoms, 32 k-points, 5 steps) to 2.4 min (56 atoms, 16 k-points, 6 steps) on 16 vCPUs, summing to 4.1 min.", "r²SCAN+rVV10 single point, 4 runs: from 22 s (14 atoms, 576 k-points) to 2.3 min (56 atoms, 36 k-points, cell with vacuum) on 16 vCPUs, summing to 5.0 min.", "r²SCAN+rVV10 single point, 2 runs (14 atoms): 59 s (756 k-points) and 1.9 min (672 k-points) on 4 vCPUs (Intel Xeon).", "Together these used 4.6 vCPU-hours.", "These runs were for 3 cuts of its faces together."]}}